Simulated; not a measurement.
{"formula": "CaAuScSe3", "space_group": "P2_1/m", "property": "orbital make-up of the electronic states", "method": {"name": "r²SCAN, with Löwdin's projections of the states", "program": "our DFT code", "known_error": "In our tests on 61 crystals, our DFT code and VASP agreed within 0.05 eV on a centre and 1 point on a share nine times in ten, but another choice of orbitals often changes a share by 10 to 60% of itself, and typically moves a centre by 0.1 eV, or by 0.3 for an early metal's d and 0.7 for a metal's p."}, "notes": ["Our DFT code projects the states on free atoms' orbitals, made orthogonal by Löwdin's method, and our own script averages over energy, so counts and shares are approximate.", "A shell's centre is the mean energy of the middle 80% of its filled states, over all its element's atoms, and its marks are the means around their 10% and 90% points. Its count includes its share of the bonds, so a formally empty shell has one too.", "Energies are from the Fermi level, and states are counted down to −12 eV, or −17 for Sc 3d and Se 4p. A shell may have gaps between its marks, so its centre is a mean and needn't be a level. Weight in a distant band can pull a mark far out, and the centre too.", "Densities of states are of both spins, and are converged to about 5%, except beside narrow peaks and in dips. Those at the Fermi level are averaged over about 0.1 eV, so beside a steep edge they take in its tail.", "The rest of the states lies in shells that aren't named, such as most elements' outer s, or in no orbital, as between the atoms. Most metals' empty p shells aren't projected on, so their neighbours' counts and shares take in part of that weight.", "The empty d shell of Ca is projected on for the shares, and not for the counts.", "The d shells of Ca and Sc are wide enough to take in part of the neighbours' states, so their weight in the filled states and at the Fermi level can be too high.", "These states are calculated without spin–orbit coupling, which would split Au 5d and Se 4p."], "caution": "The crystal's structure or ground state is in some doubt; see the notes after the results.", "structure": {"cell": {"a": 7.715, "b": 3.94, "c": 9.341, "beta": 105.38}, "sites": [["Ca", "2e", 0.2281, 0.25, 0.2703], ["Au", "2e", 0.1217, 0.25, 0.5788], ["Sc", "2e", 0.681, 0.25, 0.1708], ["Se", "2e", 0.0761, 0.25, 0.8459], ["Se", "2e", 0.5756, 0.25, 0.8668], ["Se", "2e", 0.6777, 0.25, 0.4679]], "relaxed_in": "r²SCAN", "starting_structure": "a calculated one from the Open Quantum Materials Database"}, "values": {"filled_shells": {"Au 5d": {"electrons_per_atom": 9.6, "centre_eV": -4.59, "lower_mark_eV": -5.8, "upper_mark_eV": -2.2}, "Sc 3d": {"electrons_per_atom": 1.7, "centre_eV": null, "lower_mark_eV": null, "upper_mark_eV": -1.7}, "Se 4p": {"electrons_per_atom": 4.9, "centre_eV": -3.21, "lower_mark_eV": -5.5, "upper_mark_eV": -1.5}}, "states_at_the_fermi_level_per_eV_per_atom": 0.031, "mean_states_per_eV_per_atom_in_ranges_from_the_fermi_level": {"−1.5 to 0 eV": 0.23, "−0.3 to 0 eV": 0.043, "0 to 0.3 eV": 0.042, "0 to 1.5 eV": 0.21}, "shares_at_the_fermi_level_percent": {"Se 4p": 49, "Au 5d": 15, "Sc 3d": 11, "Ca 3d": 9, "the rest": 16}, "states_at_the_fermi_level_per_eV_per_atom_of_its_element": {"Ca 3d": 0.017, "Au 5d": 0.027, "Sc 3d": 0.02, "Se 4p": 0.031}}, "ground_state": {"method": "r²SCAN", "program": "our DFT code", "energy_above_hull_meV_per_atom": 84, "magnetic_order": "none"}, "notes_on_the_results": {"notes": ["Part of Sc 3d lies far down, among the s bands, which pull its lower mark down to −9.0 eV, and can pull its centre too, which comes out at −3.24 eV, so neither is given as a value.", "Within 1.5 eV of the Fermi level the density of states, per eV and atom and averaged over about 0.1 eV, is highest (0.77) at the upper end of that range. Within 1.5 eV of the Fermi level it is lowest (0.025) at −0.05 eV.", "The remaining notes are on the crystal's structure and ground state.", "The ground state's bands, in r²SCAN, touch or overlap only slightly, and that functional can close a real gap."]}, "run_times": {"this_property": ["Our DFT code, r²SCAN single point with density of states, 2 runs (12 atoms, 180 k-points, 1,224-point k-mesh for the density of states): 48 to 59 s each on 16 vCPUs (AMD EPYC).", "Of these, the runs added for the analysis of the shells (methods run: r²SCAN) used 13 vCPU-minutes.", "Of these, the runs added for the analysis of the Fermi level (methods run: r²SCAN) used 16 vCPU-minutes.", "A calculation may also rest on runs that weren't added for it."]}}